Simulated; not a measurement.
{"formula": "LiAsF6", "space_group": "R-3", "property": "electric field gradients and quadrupole couplings", "method": {"name": "r²SCAN", "program": "dft", "known_error": "In our tests on 74 crystals, 83 quadrupole couplings of various elements lay typically 10% from the measured ones, and within 25% four times in five, though small ones can be far off."}, "notes": ["The gradients are for atoms at rest. Vzz is the tensor's principal value of largest size. A coupling is the size of eQVzz/h, for the isotope's tabulated quadrupole moment Q (Stone, IAEA, INDC(NDS)-0833, 2021).", "The remaining notes are on the crystal's structure and ground state.", "The gap of a halide in r²SCAN is typically 25 to 35% too narrow, by our tests."], "values": {"sites": {"Li": {"Vzz_1e21_V_per_m2": -0.015, "asymmetry": 0.0, "isotope": "7Li", "quadrupole_coupling_size_MHz": 0.015, "highest_NQR_line_MHz": 0.007}, "As": {"Vzz_1e21_V_per_m2": -0.25, "asymmetry": 0.0, "Vzz_axis": "along c", "isotope": "75As", "quadrupole_coupling_size_MHz": 1.85, "highest_NQR_line_MHz": 0.925}, "F": {"Vzz_1e21_V_per_m2": 20.3, "asymmetry": 0.05}}}, "structure": {"cell": {"a": 4.943, "c": 13.069}, "sites": [["Li", "3a", 0, 0, 0], ["As", "3b", 0, 0, 0.5], ["F", "18f", 0.0289, 0.4009, 0.2435]], "relaxed_in": "r²SCAN", "starting_structure": "a calculated one from the Materials Project"}, "ground_state": {"method": "r²SCAN", "program": "dft", "energy_above_hull_meV_per_atom": 0, "magnetic_order": "none"}, "notes_on_the_results": {"notes": ["By Löwdin's projections, As's p orbital along the axis of Vzz holds 0.56 electrons, and the two across it 0.56 each on average. These counts move charge from anions to cations, so they compare only between sites with like neighbours, and to about 0.03 electron. In our tests an imbalance of under 0.2 electron followed the gradient poorly."]}, "run_times": {"this_property": ["r²SCAN single point with electric field gradients (8 atoms, 432 k-points): 5 s on 4 vCPUs (AMD EPYC).", "r²SCAN single point (8 atoms, 432 k-points): 5 s on 4 vCPUs (AMD EPYC).", "Together these used 40 vCPU-seconds."]}}